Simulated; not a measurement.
{"material": "amorphous SiO₂/largely crystalline HfO₂ with an oxide layer of 75% B and 25% La", "family": "dipole layers between amorphous silica and largely crystalline hafnia", "design": {"dopant": "B", "codopant": "La", "share": 25}, "added_cations_1e14_per_cm2": {"B": 5.44, "La": 1.81}, "method": "Learned potentials made this structure. NEP89 quenched the two films, and PET-MAD relaxed them, and then, with every mass set to 25 u, melted the middle of the stack at 5000 K, held it at 3200 K for 4.5 ps, cooled it to 1400 K in 9 ps and then to 100 K, and relaxed it. r²SCAN at 500 eV (PAW, Γ point, dipole correction) then relaxed it for up to 12 steps, towards 0.12 eV/Å. Atoms tagged 0 stayed where the potentials put them, and those tagged 2 moved as one body. The undoped stacks' and crystalline oxides' values were calculated beforehand in the DFT code, with the same PAW files. A threshold shift is the vacuum step of a blank, which is the same stack with a layer of HfO₂, less this stack's.", "check_against_measurements": "This method missed its check: for six elements, differences between mean shifts were 0.32 V off, where 0.25 was allowed and predicting no change gives 0.44. That supports a large change's direction, and not its size. The other quantities are unchecked.", "limits": "There is no silicon channel, gate metal or fixed charge, and the layer was put at the interface by hand. The potentials have no explicit long-range electrostatics. PET-MAD's energies favour large dipoles more than r²SCAN's do, so it probably exaggerates differences between layers. The slab's free faces can set its gap. The melt's height is fixed by an assumed volume for each oxide, which the added thickness mostly repeats.", "note": "This is one small glass. Its step scatters from glass to glass by 0.6 to 1.2 V, depending on the layer, so only the mean of many is a prediction. A state's shares are as the DFT code divides it among the atoms, and another division would give other shares.", "zero_of_the_shifts": "The blank only adds HfO₂ to HfO₂, which should shift nothing, yet its vacuum step lies 0.26 ± 0.05 V from that of the stack with no layer, for an unknown cause. So the zero of these shifts is unsure by about that much, and those from the blank were mostly more negative than the measured ones.", "threshold_shift_of_all_cells_V": {"mean": -0.348, "standard_error": 0.078, "cells": 126, "mean_from_the_stack_with_no_layer": -0.085}, "r2SCAN": {"vacuum_step_hafnia_less_silica_eV": -1.612, "slab_gap_eV": 4.192, "highest_filled_state_shares": {"O": 0.92, "Si": 0.0, "Hf": 0.02, "B": 0.03, "La": 0.02}, "lowest_empty_state_shares": {"O": 0.4, "Si": 0.0, "Hf": 0.6, "B": 0.0, "La": 0.0}, "threshold_shift_V": 0.441, "largest_force_left_eV_per_angstrom": 0.048, "dopants": {"B": {"effective_coordination_number": 2.77, "oxygen_bond_angstrom": 1.351, "share_of_its_oxygens_on_Si": 0.29, "share_of_its_oxygens_on_Hf": 0.59}, "La": {"effective_coordination_number": 4.26, "oxygen_bond_angstrom": 2.345, "share_of_its_oxygens_on_Si": 0.56, "share_of_its_oxygens_on_Hf": 0.33}}, "Si_O_Si_bridges": 43, "oxygens_on_one_Si": 10, "O_O_bonds": 0}, "structure_from_the_learned_potentials": {"cell_angstrom": [10.5, 10.5, 29.0], "elements": "O O O O O Si Si O O O O O O O Si O O Si O O O Si Si Si Si O O Si O O O Si O Si O O O O O O O Si O O O Si O Si O O Si Si O O Si O Si O O Si Si O O O Si O Si O O Si O Si Hf Hf Hf Hf Hf O O O O Hf O O Hf O Hf Hf Hf O O O O Hf O Hf O O O O O O O O O O O O O O O Hf Hf O Hf O Hf O O O Hf O Hf O O O O Hf O Hf O Hf Hf Hf O O O O O O O O O Hf O O B O O La B O O B B B O O O O O La O B", "tags": "11101111001111100001111010001011000001101101100001000001001011000110000121212121212221212211122211122221221121121221221211112211111121221221221111111111111111111111", "positions_angstrom": [[4.498, 8.766, 12.604], [2.108, 7.504, 10.592], [2.104, 4.353, 10.139], [6.349, 4.383, 5.894], [7.04, 8.883, 9.525], [4.642, 7.248, 13.178], [1.699, 3.757, 11.616], [5.321, 6.34, 12.002], [3.03, 7.819, 6.247], [0.044, 4.913, 8.625], [10.126, 0.478, 10.066], [8.453, 2.067, 11.869], [2.483, 10.051, 15.729], [7.306, 4.661, 11.442], [3.365, 9.906, 12.294], [4.617, 9.996, 6.415], [5.6, 1.878, 5.901], [1.66, 4.864, 8.681], [2.139, 3.711, 7.649], [3.138, 6.772, 13.645], [7.792, 7.198, 11.488], [7.172, 3.038, 11.389], [2.478, 8.732, 9.639], [7.954, 4.515, 6.159], [6.66, 6.118, 11.071], [3.749, 8.804, 8.596], [10.024, 2.492, 7.58], [2.183, 3.877, 6.028], [6.762, 2.726, 9.862], [4.959, 3.397, 7.974], [2.12, 9.674, 13.329], [8.759, 5.971, 14.847], [3.728, 3.622, 5.598], [8.817, 10.15, 6.295], [9.662, 0.844, 5.563], [1.021, 2.878, 5.433], [1.15, 9.013, 8.593], [5.867, 2.641, 12.321], [6.39, 6.402, 9.468], [2.187, 6.271, 8.086], [0.989, 4.929, 12.425], [4.318, 2.26, 11.876], [5.723, 0.973, 8.373], [9.533, 8.528, 10.179], [2.817, 9.918, 10.756], [6.803, 7.678, 8.446], [1.872, 5.429, 5.62], [10.202, 9.527, 9.077], [5.679, 7.827, 7.277], [4.088, 0.82, 12.564], [5.149, 3.364, 6.346], [10.038, 2.383, 5.952], [9.385, 9.998, 7.796], [8.171, 4.303, 7.774], [5.798, 0.552, 6.791], [4.264, 2.175, 10.252], [9.48, 3.697, 8.522], [8.848, 3.365, 5.413], [0.71, 2.41, 11.554], [4.233, 8.568, 7.082], [8.009, 8.698, 10.861], [9.325, 3.1, 9.956], [7.244, 10.468, 6.412], [8.555, 5.945, 5.642], [9.135, 7.288, 6.362], [3.12, 3.263, 12.294], [5.392, 2.344, 9.118], [8.223, 7.359, 7.72], [0.26, 7.228, 6.539], [1.817, 6.752, 6.575], [8.934, 8.699, 5.56], [9.832, 1.864, 10.871], [0.94, 1.338, 23.151], [5.043, 4.896, 19.516], [3.534, 3.088, 22.066], [0.01, 8.317, 19.454], [8.782, 6.588, 22.043], [8.56, 2.18, 14.75], [2.418, 4.837, 21.771], [6.632, 8.484, 17.997], [7.663, 4.839, 21.758], [2.347, 3.264, 18.424], [4.905, 3.092, 23.54], [7.347, 10.082, 23.576], [6.199, 1.336, 23.162], [6.449, 10.159, 19.757], [3.535, 6.59, 22.064], [10.072, 8.33, 15.914], [8.78, 10.088, 22.042], [2.091, 3.086, 23.587], [1.087, 6.595, 19.567], [1.678, 1.475, 17.935], [3.739, 8.36, 18.04], [6.2, 4.838, 23.16], [10.149, 3.088, 23.518], [0.944, 4.835, 23.153], [1.179, 9.992, 19.382], [8.854, 3.07, 19.915], [1.192, 7.275, 14.833], [4.944, 1.344, 21.581], [4.945, 8.338, 21.579], [7.348, 6.588, 23.574], [2.09, 6.588, 23.58], [3.882, 10.192, 19.854], [7.664, 8.337, 21.755], [10.192, 1.341, 21.561], [3.857, 2.982, 19.86], [0.923, 3.153, 19.792], [10.192, 8.342, 21.563], [9.049, 6.627, 19.856], [6.511, 3.374, 19.293], [6.201, 8.335, 23.158], [7.714, 6.757, 17.998], [7.348, 3.089, 23.576], [0.943, 8.339, 23.151], [3.791, 6.585, 19.9], [3.533, 10.091, 22.063], [4.904, 10.091, 23.535], [4.253, 0.913, 17.558], [2.089, 10.088, 23.584], [2.548, 10.031, 17.735], [1.163, 8.252, 17.476], [5.249, 1.188, 19.452], [5.512, 7.26, 14.555], [10.15, 6.589, 23.517], [4.904, 6.59, 23.539], [1.143, 4.8, 17.85], [5.21, 8.394, 19.441], [9.134, 10.041, 19.918], [2.565, 6.596, 18.018], [3.033, 6.452, 16.069], [10.296, 4.929, 19.42], [8.781, 3.089, 22.043], [0.04, 1.209, 19.395], [2.416, 1.34, 21.768], [10.192, 4.836, 21.565], [9.183, 8.35, 17.944], [2.419, 8.342, 21.77], [4.942, 4.843, 21.58], [6.298, 6.239, 16.616], [10.148, 10.094, 23.517], [7.663, 1.337, 21.765], [3.742, 4.789, 18.018], [7.966, 10.141, 18.095], [9.339, 1.102, 17.906], [5.588, 0.557, 15.495], [9.022, 3.317, 14.656], [7.85, 9.757, 12.022], [6.513, 1.104, 17.652], [7.421, 0.103, 14.152], [7.855, 3.656, 19.148], [9.514, 4.505, 14.558], [8.375, 4.66, 18.36], [6.274, 6.371, 15.283], [2.475, 6.837, 14.93], [5.448, 0.846, 16.766], [9.32, 7.271, 14.093], [0.311, 9.835, 14.825], [8.372, 9.565, 15.975], [7.215, 5.64, 14.54], [9.08, 6.393, 16.388], [0.788, 7.131, 12.436], [6.291, 6.449, 19.457], [1.665, 9.884, 14.657]]}, "structure_after_r2SCAN": {"cell_angstrom": [10.5, 10.5, 29.0], "elements": "O O O O O Si Si O O O O O O O Si O O Si O O O Si Si Si Si O O Si O O O Si O Si O O O O O O O Si O O O Si O Si O O Si Si O O Si O Si O O Si Si O O O Si O Si O O Si O Si Hf Hf Hf Hf Hf O O O O Hf O O Hf O Hf Hf Hf O O O O Hf O Hf O O O O O O O O O O O O O O O Hf Hf O Hf O Hf O O O Hf O Hf O O O O Hf O Hf O Hf Hf Hf O O O O O O O O O Hf O O B O O La B O O B B B O O O O O La O B", "tags": "11101111001111100001111010001011000001101101100001000001001011000110000121212121212221212211122211122221221121121221221211112211111121221221221111111111111111111111", "positions_angstrom": [[4.466, 8.714, 12.427], [2.172, 7.5, 10.52], [2.124, 4.334, 10.124], [6.349, 4.383, 5.894], [7.026, 8.894, 9.497], [4.549, 7.183, 12.976], [1.713, 3.722, 11.593], [5.26, 6.264, 11.838], [3.03, 7.819, 6.247], [0.044, 4.913, 8.625], [10.114, 0.453, 10.07], [8.459, 2.066, 11.866], [2.577, 9.927, 15.452], [7.335, 4.655, 11.386], [3.356, 9.886, 12.166], [4.617, 9.996, 6.415], [5.6, 1.878, 5.901], [1.66, 4.864, 8.681], [2.139, 3.711, 7.649], [3.025, 6.708, 13.324], [7.739, 7.199, 11.437], [7.18, 3.038, 11.355], [2.479, 8.754, 9.595], [7.954, 4.515, 6.159], [6.646, 6.087, 10.997], [3.749, 8.804, 8.596], [10.024, 2.492, 7.58], [2.183, 3.877, 6.028], [6.778, 2.709, 9.838], [4.959, 3.397, 7.974], [2.057, 9.626, 13.108], [8.665, 5.955, 14.464], [3.728, 3.622, 5.598], [8.817, 10.15, 6.295], [9.662, 0.844, 5.563], [1.021, 2.878, 5.433], [1.15, 9.013, 8.593], [5.881, 2.627, 12.296], [6.401, 6.374, 9.403], [2.187, 6.271, 8.086], [0.955, 4.881, 12.358], [4.323, 2.244, 11.862], [5.723, 0.973, 8.373], [9.535, 8.488, 10.152], [2.796, 9.975, 10.645], [6.803, 7.678, 8.446], [1.872, 5.429, 5.62], [10.202, 9.527, 9.077], [5.679, 7.827, 7.277], [4.09, 0.783, 12.49], [5.149, 3.364, 6.346], [10.038, 2.383, 5.952], [9.385, 9.998, 7.796], [8.171, 4.303, 7.774], [5.798, 0.552, 6.791], [4.27, 2.198, 10.242], [9.48, 3.697, 8.522], [8.848, 3.365, 5.413], [0.741, 2.365, 11.521], [4.233, 8.568, 7.082], [7.999, 8.683, 10.812], [9.338, 3.091, 9.957], [7.244, 10.468, 6.412], [8.555, 5.945, 5.642], [9.135, 7.288, 6.362], [3.126, 3.243, 12.298], [5.394, 2.345, 9.109], [8.223, 7.359, 7.72], [0.26, 7.228, 6.539], [1.817, 6.752, 6.575], [8.934, 8.699, 5.56], [9.847, 1.849, 10.861], [0.968, 1.162, 22.714], [5.069, 4.727, 19.071], [3.562, 2.912, 21.629], [0.03, 8.156, 19.037], [8.811, 6.412, 21.605], [8.762, 2.196, 14.733], [2.446, 4.661, 21.333], [6.643, 8.306, 17.586], [7.691, 4.663, 21.321], [2.378, 3.06, 17.968], [4.933, 2.916, 23.102], [7.375, 9.906, 23.139], [6.227, 1.161, 22.725], [6.45, 10.005, 19.342], [3.563, 6.414, 21.626], [10.033, 8.256, 15.578], [8.809, 9.912, 21.604], [2.12, 2.91, 23.15], [1.092, 6.402, 19.149], [1.634, 1.28, 17.544], [3.762, 8.164, 17.631], [6.228, 4.662, 22.722], [10.178, 2.912, 23.08], [0.972, 4.66, 22.715], [1.193, 9.834, 19.051], [8.89, 2.877, 19.475], [1.104, 7.208, 14.531], [4.972, 1.168, 21.143], [4.973, 8.162, 21.142], [7.376, 6.412, 23.136], [2.118, 6.412, 23.142], [3.892, 10.04, 19.388], [7.692, 8.162, 21.318], [10.22, 1.166, 21.124], [3.877, 2.824, 19.441], [0.977, 2.99, 19.369], [10.22, 8.166, 21.126], [9.07, 6.452, 19.422], [6.539, 3.18, 18.877], [6.229, 8.16, 22.72], [7.726, 6.592, 17.643], [7.376, 2.913, 23.138], [0.972, 8.163, 22.713], [3.807, 6.398, 19.476], [3.561, 9.915, 21.625], [4.932, 9.915, 23.097], [4.219, 0.938, 17.184], [2.117, 9.913, 23.146], [2.579, 9.871, 17.45], [1.178, 8.123, 17.141], [5.283, 1.066, 19.032], [5.336, 7.121, 14.395], [10.179, 6.413, 23.08], [4.932, 6.414, 23.102], [1.149, 4.594, 17.416], [5.23, 8.22, 19.013], [9.148, 9.87, 19.502], [2.566, 6.419, 17.629], [2.926, 6.224, 15.686], [10.332, 4.733, 18.976], [8.809, 2.913, 21.606], [0.043, 1.057, 18.974], [2.444, 1.164, 21.33], [10.22, 4.66, 21.128], [9.179, 8.212, 17.552], [2.447, 8.166, 21.332], [4.97, 4.667, 21.142], [6.246, 5.982, 16.342], [10.176, 9.918, 23.079], [7.691, 1.162, 21.327], [3.751, 4.615, 17.6], [7.957, 9.995, 17.701], [9.323, 0.947, 17.506], [5.487, 0.664, 15.07], [9.109, 3.334, 14.42], [7.876, 9.788, 11.918], [6.5, 0.942, 17.225], [7.465, 0.278, 13.94], [7.88, 3.465, 18.714], [9.445, 4.528, 14.1], [8.386, 4.477, 17.94], [6.17, 6.23, 15.025], [2.366, 6.706, 14.588], [5.39, 0.842, 16.36], [9.229, 7.283, 13.77], [0.337, 9.829, 14.683], [8.318, 9.486, 15.63], [7.122, 5.618, 14.19], [9.022, 6.282, 16.011], [0.68, 7.076, 12.148], [6.308, 6.292, 19.103], [1.683, 9.824, 14.448]]}, "run_times": ["melt and quench of 2 cells with the learned potential PET-MAD, 64 runs (164 atoms): 2,804 to 8,060 s each on 4 vCPUs (AMD EPYC, Intel Xeon).", "r²SCAN relaxation, 128 runs (164 atoms): 140 to 1,223 s each on 16 vCPUs (AMD EPYC, Intel Xeon).", "HSE06 single point, 4 runs (164 atoms): 433 to 554 s each on 16 vCPUs (AMD EPYC)."]}